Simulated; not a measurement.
{"film": "amorphous InGaZnO₄", "defect": "one added H", "method": "Plane-wave PAW DFT in VASP 6.6.1, with the potentials In_d, Ga_d_GW, Zn, O and H, at 450 eV, in a periodic amorphous cell of about 72 metal atoms, made self-consistent at the one k-point (¼, ¼, ¼). Each run begins with a rough one in PBEsol, which in a charged cell gives a BRMIX warning, as it starts from neutral atoms. Every run is a single point at a structure that r²SCAN relaxed in our DFT code, in a cell that a learned potential had quenched. A defect's structure is a minimum from a search about one site. It needn't be the lowest there, nor its charge the stable one. The cell has one defect for about 100 O, and a uniform background cancels any charge. Its O are matched to the perfect film's by the least movement, which also names any vacant site, and a distance from the defect is from the nearest of that site and its H. r²SCAN and LAK are meta-GGAs, and HSE06 is a screened hybrid. A shift is a core electron's binding energy, as XPS sees it, less its element's mean in the perfect cell. An initial-state shift has no hole, and is that of the depth of r²SCAN's 1s level, for the metals too. A shift with the hole comes from the cost in total energy of taking an electron from one atom's O 1s, In 3d, Ga 2p or Zn 2p shell and out of the cell, while the valence electrons relax, without spin, and the atoms and the other core electrons are held. That cost less the 1s level's depth is set against its mean over eight O, or two atoms of that metal, drawn at random from the perfect cell, and the difference is added to the initial-state shift. A defect's cell is aligned with the perfect one on the levels of the half of the atoms that lie furthest from the defect. The atoms described are any hydroxyl's O, the nearest metal to any H on metal and, where electrons are trapped, the nearby metal or pair of metals whose spheres gain most s electrons in r²SCAN. Beside an H, those must also match the metals that hold the electrons in our DFT code. If that leaves no O or no metal, the most changed one is added, which is that within 4 Å whose 1s level the defect moves most, up or down. In, Ga and Zn count as bonded to O within 2.65, 2.35 and 2.5 Å, and to H within 2.45, 2.2 and 2.25, and H to O within 1.3.", "film's_making": "The film is modelled by 8 cubic, periodic and stoichiometric cells of 168 atoms, with no surface and no hydrogen of their own. A learned potential cooled each from a melt, at 10 K/ps from 1,900 to 700 K, at no pressure. r²SCAN relaxed the cells to zero pressure, though a cube keeps a shear stress of about 1 GPa, and aged them: it put a vacancy (neutral, and +2) or a proton at each O, or a hydride beside each metal atom, relaxed, undid that and relaxed again, and kept any form that was over 0.04 eV lower with no O–O or metal–metal bond. A wider search can still find lower ones. A sputtered or ALD film isn't made so, and its structure may differ.", "known_errors": "An initial-state shift can have the wrong sign beside a defect: in our first 450 or so defects, r²SCAN's hole added 0.4 to 1.0 eV at a hydroxyl, and took 0.3 to 1.0 eV from a metal with trapped electrons, 0.2 ± 0.1 from a hydride's metal and 0.1 ± 0.2 from an O beside a vacancy. Beside a charged defect that was alone, with no free carriers, the shifts would be roughly 0.2 eV higher for each positive charge and lower for each negative one, which can be 100% of them, and that isn't added. The few drawn atoms leave the zero of the shifts with a hole unsure by about 0.04 eV, or 8% of a shift of 0.5 eV. In five defects' cells, a cutoff of 600 eV or four k-points moved r²SCAN's shifts by at most 0.01 eV, or 2% of their mean size. Between gases, such shifts were within about 5% of those of PySCF with all electrons, though each metal had only two or three gases. No larger cell was tried, and no second code has repeated a film.", "lab_check": "Against hydroxyls' measured O 1s shifts in eight crystalline hydroxides and oxyhydroxides, r²SCAN's were 14% (0.16 eV) off on average, mostly too small, which passes our bar of 25%. LAK's and HSE06's were 12% off. In amorphous InGaZnO₄, ZnGa₂O₄ and ZnAl₂O₄, seven separations of O 1s from a metal's line, less the same in that metal's own oxide, were 92% (0.23 eV) off in r²SCAN, which misses that bar, though the sources themselves scatter by 0.1 to 0.3 eV. The shifts of metal–metal bonds in GaSe and InSe had the right sign and were 33% too small, but are too few for a test. No shift at a vacancy or a hydride was checked.", "series": "XPS shifts: added H atoms in amorphous InGaZnO₄", "cell": {"name": "cell 5, site 96", "atoms_with_no_defect": "In24 Ga24 Zn24 O96", "side_Å": 12.84, "film's_density_g/cm³": 5.84}, "charge": "−1", "hydrogen_is": "a hydroxyl", "atoms_within_4_Å_of_the_defect_or_described_below,_by_their_numbers_in_this_cell,_xyz_in_Å": "H 168: 0.00 0.00 0.00; O 75: -0.24 -0.32 0.90; O 121: -0.37 -0.17 -1.73; Zn 67: -1.19 -1.69 -0.64; Ga 27: 1.02 0.37 2.12; O 105: 2.28 -0.88 -0.66; Ga 34: 1.45 -0.12 -2.16; In 17: -1.13 2.25 0.97; Ga 45: 1.80 -2.49 0.05; O 96: 2.60 0.94 1.39; O 108: 0.31 -2.99 -0.95; O 126: 0.14 1.91 2.61; O 104: 0.93 3.16 0.23; In 1: -2.39 1.94 -1.51; O 79: 1.73 1.67 -2.61; Zn 65: -1.39 -0.47 -3.37; O 72: -2.79 -1.99 -1.64; O 107: 1.61 -2.89 1.89; In 11: 0.58 3.29 -1.85; O 162: -3.49 -0.88 1.41; Zn 51: 3.90 0.08 0.00; O 165: 1.25 -0.51 3.67; Ga 43: 2.73 2.73 0.74", "about_this_form": ["This form is a minimum in r²SCAN, but not in HSE06. Relaxing it in HSE06 in our DFT code led to another structure, with a move of 0.8 Å. All values here, HSE06's included, are at r²SCAN's structure.", "Its H is bonded as at charge +1, and metals nearby trap the two further electrons. Except in Ga-rich films with no In, such forms nearly always lie over their site's form at +1 in HSE06, even with the Fermi level at the conduction edge.", "The film doesn't go back once this defect is undone, so its changes include a lasting rearrangement."], "atoms": [{"line": "O 1s of atom 75", "is": "a hydroxyl's O", "neighbours_(and_how_many_O_each_metal_has)": "Ga at 1.88 Å (4 O), Zn at 2.27 Å (5 O); H at 0.983 Å", "from_the_defect_Å": 0.98, "in_the_perfect_film": "Ga at 1.85 Å (4 O), Ga at 1.94 Å (4 O), Zn at 1.96 Å (4 O)", "moved_from_there_Å": 0.5, "initial-state_shift_in_r²SCAN_eV": 0.73, "of_which_the_change_from_the_perfect_film_eV": 0.88, "shift_with_the_hole_eV": {"r²SCAN": 1.19, "LAK": 1.32, "HSE06": 1.2}}, {"line": "In 3d of atom 1", "is": "a metal with a share of the trapped electrons", "neighbours": "O at 2.13, 2.16 and 2.18 Å; nearest metal In at 2.80 Å", "from_the_defect_Å": 3.43, "in_the_perfect_film": "O at 2.06, 2.06, 2.08, 2.16 and 2.24 Å; nearest metal In at 3.16 Å", "moved_from_there_Å": 0.62, "s_electrons_gained_in_r²SCAN": 0.13, "initial-state_shift_in_r²SCAN_eV": 0.6, "of_which_the_change_from_the_perfect_film_eV": 0.34, "shift_with_the_hole_eV": {"r²SCAN": 0.05, "LAK": 0.06, "HSE06": 0.05}}, {"line": "In 3d of atom 17", "is": "a metal with a share of the trapped electrons", "neighbours": "O at 2.10, 2.14, 2.17 and 2.38 Å; nearest metal In at 2.80 Å", "from_the_defect_Å": 2.7, "in_the_perfect_film": "O at 2.06, 2.08, 2.10, 2.10 and 2.20 Å; nearest metal Ga at 3.15 Å", "moved_from_there_Å": 0.21, "s_electrons_gained_in_r²SCAN": 0.09, "initial-state_shift_in_r²SCAN_eV": 0.13, "of_which_the_change_from_the_perfect_film_eV": 0.28, "shift_with_the_hole_eV": {"r²SCAN": -0.4, "LAK": -0.41, "HSE06": -0.43}}], "other_atoms_within_4_Å": {"columns": "the atom (and its neighbours), its distance from the defect in Å, its initial-state shift in r²SCAN, and the change in that from the perfect film, in eV", "rows": ["O 121 (GaZn2, was In2Zn) 1.78 -0.37 -0.66", "Zn 67 (5 O, was 4 O) 2.16 0.23 -0.13", "Ga 27 (4 O) 2.38 -0.06 0.12", "O 105 (Ga2Zn) 2.53 -0.15 0.27", "Ga 34 (4 O) 2.60 -0.09 -0.11", "Ga 45 (4 O) 3.08 0.26 0.67", "O 96 (InGa2Zn) 3.10 0.33 -0.03", "O 108 (InGaZn2, was InGaZn) 3.15 0.29 0.72", "O 126 (In2Ga) 3.24 -0.32 -0.17", "O 104 (In3Ga) 3.30 0.12 -0.21", "O 79 (InGaZn) 3.55 -0.13 0.05", "Zn 65 (4 O) 3.68 0.00 -0.74", "O 72 (GaZn2, was GaZn3) 3.80 -0.47 -0.65", "O 107 (InGaZn2, was GaZn2) 3.81 0.14 0.72", "In 11 (5 O) 3.82 0.03 -0.08", "O 162 (InGa2, was Ga2Zn) 3.87 0.13 -0.47", "Zn 51 (5 O) 3.90 -0.51 -0.23", "O 165 (InGaZn) 3.91 0.00 0.15", "Ga 43 (5 O, was 4 O) 3.93 0.17 -0.21"]}, "initial-state_shifts_in_r²SCAN_of_the_cell's_95_O_other_than_a_hydroxyl's": {"mean_change_from_the_perfect_film_of_the_11_within_4_Å_eV": -0.03, "greatest_eV": {"here": 0.7, "at_the_same_sites_in_the_perfect_film": 0.68}, "number_over_+0.8_eV": {"here": 0, "at_the_same_sites_in_the_perfect_film": 0}}, "rough_addition_to_the_shifts_beside_the_defect_if_it_were_alone,_with_no_background_or_free_carriers,_as_a_point_charge_in_the_film's_calculated_static_permittivity_eV": -0.2, "mean_seconds_for_one_hole_on_16_vCPUs,_with_the_last_two_starting_from_r²SCAN's_orbitals": {"the start in PBEsol": 246, "r²SCAN": 465, "LAK": 529, "HSE06": 2671}, "run_times": ["r²SCAN ground state, with core levels and field gradients, in VASP, 2 runs (168 to 169 atoms): 502 to 762 s each on 16 vCPUs (AMD EPYC).", "single points with a core hole in r²SCAN, then LAK, then HSE06, in VASP, 3 runs (169 atoms): 3,472 to 4,424 s each on 16 vCPUs (AMD EPYC, Intel Xeon).", "LAK ground state, with core levels and field gradients, in VASP (169 atoms): 1,000 s on 16 vCPUs (AMD EPYC).", "HSE06 ground state, with core levels and field gradients, in VASP (169 atoms): 3,736 s on 16 vCPUs (AMD EPYC)."]}